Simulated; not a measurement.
{"material": "amorphous SiO₂/largely crystalline HfO₂ with an oxide layer of 75% Ge and 25% Ca", "family": "dipole layers between amorphous silica and largely crystalline hafnia", "design": {"dopant": "Ge", "codopant": "Ca", "share": 25}, "added_cations_1e14_per_cm2": {"Ca": 1.81, "Ge": 5.44}, "method": "Learned potentials made this structure. NEP89 quenched the two films, and PET-MAD relaxed them, and then, with every mass set to 25 u, melted the middle of the stack at 5000 K, held it at 3200 K for 4.5 ps, cooled it to 1400 K in 9 ps and then to 100 K, and relaxed it. r²SCAN at 500 eV (PAW, Γ point, dipole correction) then relaxed it for up to 12 steps, towards 0.12 eV/Å. Atoms tagged 0 stayed where the potentials put them, and those tagged 2 moved as one body. The undoped stacks' and crystalline oxides' values were calculated beforehand in the DFT code, with the same PAW files. A threshold shift is the vacuum step of a blank, which is the same stack with a layer of HfO₂, less this stack's.", "check_against_measurements": "This method missed its check: for six elements, differences between mean shifts were 0.32 V off, where 0.25 was allowed and predicting no change gives 0.44. That supports a large change's direction, and not its size. The other quantities are unchecked. No measured shift was compared for Ca. No measured shift was compared for Ge.", "limits": "There is no silicon channel, gate metal or fixed charge, and the layer was put at the interface by hand. The potentials have no explicit long-range electrostatics. PET-MAD's energies favour large dipoles more than r²SCAN's do, so it probably exaggerates differences between layers. The slab's free faces can set its gap. The melt's height is fixed by an assumed volume for each oxide, which the added thickness mostly repeats.", "note": "This is one small glass. Its step scatters from glass to glass by 0.6 to 1.2 V, depending on the layer, so only the mean of many is a prediction. A state's shares are as the DFT code divides it among the atoms, and another division would give other shares.", "zero_of_the_shifts": "The blank only adds HfO₂ to HfO₂, which should shift nothing, yet its vacuum step lies 0.26 ± 0.05 V from that of the stack with no layer, for an unknown cause. So the zero of these shifts is unsure by about that much, and those from the blank were mostly more negative than the measured ones. This layer's mean shift is negative from the blank and positive from the stack with no layer, so the calculation doesn't show which way it moves a threshold.", "threshold_shift_of_all_cells_V": {"mean": -0.26, "standard_error": 0.087, "cells": 128, "mean_from_the_stack_with_no_layer": 0.005}, "r2SCAN": {"vacuum_step_hafnia_less_silica_eV": -2.434, "slab_gap_eV": 3.416, "highest_filled_state_shares": {"O": 0.94, "Si": 0.03, "Hf": 0.0, "Ge": 0.0, "Ca": 0.03}, "lowest_empty_state_shares": {"O": 0.49, "Si": 0.01, "Hf": 0.37, "Ge": 0.13, "Ca": 0.01}, "threshold_shift_V": 0.538, "largest_force_left_eV_per_angstrom": 0.116, "dopants": {"Ca": {"effective_coordination_number": 3.7, "oxygen_bond_angstrom": 2.324, "share_of_its_oxygens_on_Si": 0.67, "share_of_its_oxygens_on_Hf": 0.56}, "Ge": {"effective_coordination_number": 4.06, "oxygen_bond_angstrom": 1.771, "share_of_its_oxygens_on_Si": 0.36, "share_of_its_oxygens_on_Hf": 0.59}}, "Si_O_Si_bridges": 42, "oxygens_on_one_Si": 13, "O_O_bonds": 0}, "structure_from_the_learned_potentials": {"cell_angstrom": [10.5, 10.5, 29.0], "elements": "O O O O Si Si O Si Si Si Si O O Si O O O O Si O O O Si O O O Si Si O Si Si Si Si O O O O Si O O O Si O Si O O O O Si O O O O O O Si Si O Si O O O O O Si O O O O Si O O Hf O O O O O O O O O O O O O O Hf O Hf O Hf O O Hf O O O O O Hf Hf O Hf O O O O O Hf O Hf Hf Hf O Hf O Hf O Hf O O O O O O Hf Hf Hf O Hf O O O Hf Hf Hf O O O O Hf Hf O Ge Ge O O O O O O Ge O Ge O Ge Ca Ge O Ca O O O O O", "tags": "1110011010111111010010010010010001010111011110111000001101001110101001011121111211222112221122121211212122222221122212121212111222121121211211121111111111111111111111", "positions_angstrom": [[9.318, 4.413, 12.725], [2.414, 7.321, 14.389], [1.008, 4.972, 14.43], [1.158, 9.436, 7.273], [10.282, 9.322, 8.08], [7.53, 7.055, 11.52], [5.329, 9.15, 13.001], [3.871, 9.848, 6.588], [10.007, 5.305, 13.902], [7.702, 5.45, 6.539], [3.755, 0.253, 9.429], [4.346, 6.803, 11.051], [1.03, 5.89, 10.908], [0.109, 7.013, 11.63], [7.124, 6.758, 13.143], [9.038, 5.861, 15.085], [6.388, 6.367, 6.34], [0.676, 0.749, 11.687], [8.786, 3.986, 8.932], [4.925, 8.612, 6.418], [10.263, 4.58, 9.075], [4.45, 1.598, 8.909], [5.206, 7.167, 7.101], [9.151, 9.788, 12.041], [5.641, 7.363, 8.666], [8.546, 9.056, 5.5], [3.786, 3.644, 15.444], [4.771, 2.083, 7.396], [7.656, 3.997, 5.805], [1.16, 4.665, 9.839], [1.164, 9.407, 5.662], [3.706, 4.853, 7.996], [9.131, 0.048, 5.903], [4.833, 4.922, 9.166], [3.899, 6.18, 7.06], [8.27, 3.538, 10.4], [9.299, 10.493, 7.532], [8.346, 3.338, 12.003], [6.851, 8.449, 11.048], [2.665, 2.57, 14.885], [9.624, 7.906, 7.619], [0.056, 9.82, 11.223], [3.258, 5.161, 15.664], [8.132, 0.454, 12.493], [4.593, 9.982, 10.567], [0.422, 7.996, 5.254], [2.324, 0.789, 9.906], [6.762, 5.919, 10.673], [5.34, 6.298, 9.914], [3.931, 3.467, 7.164], [6.352, 2.299, 7.264], [4.395, 0.877, 6.353], [0.125, 0.099, 5.196], [2.744, 9.601, 5.403], [10.35, 6.725, 13.175], [1.816, 1.741, 11.092], [9.46, 7.758, 5.984], [0.854, 8.463, 11.614], [7.792, 2.586, 6.61], [8.871, 6.288, 5.763], [6.846, 3.36, 12.643], [8.904, 1.863, 12.344], [9.079, 7.06, 11.046], [8.246, 1.367, 5.621], [5.831, 9.608, 11.525], [8.867, 2.793, 7.821], [1.393, 3.225, 10.601], [2.251, 5.004, 8.695], [7.91, 5.144, 8.145], [1.901, 6.01, 15.3], [3.472, 9.816, 8.176], [10.362, 9.635, 9.64], [1.763, 2.623, 18.662], [1.553, 9.388, 16.375], [1.462, 9.516, 23.801], [5.714, 5.949, 19.739], [3.168, 7.627, 18.109], [6.643, 5.92, 16.11], [4.587, 2.82, 16.563], [6.704, 6.018, 23.804], [3.021, 9.373, 20.123], [1.22, 6.555, 16.622], [1.776, 7.766, 21.984], [9.52, 9.521, 23.751], [9.516, 6.026, 23.759], [10.353, 1.976, 17.652], [8.506, 2.813, 20.09], [5.557, 0.769, 23.372], [4.307, 4.276, 21.791], [8.149, 6.022, 22.282], [6.34, 4.11, 18.222], [4.494, 7.644, 19.614], [4.306, 0.769, 21.786], [7.032, 4.271, 21.988], [5.976, 9.817, 14.893], [7.031, 0.77, 21.988], [3.157, 6.08, 20.171], [4.262, 6.028, 23.749], [8.568, 5.949, 20.052], [5.513, 9.656, 19.588], [5.561, 4.27, 23.376], [4.126, 0.666, 19.731], [7.031, 7.77, 21.99], [4.764, 4.105, 19.668], [1.78, 0.769, 21.984], [9.559, 0.77, 21.798], [9.518, 2.52, 23.753], [6.705, 9.52, 23.804], [1.777, 4.272, 21.978], [2.894, 9.518, 22.268], [4.264, 9.521, 23.741], [9.494, 1.018, 19.491], [1.843, 9.19, 18.347], [0.314, 0.768, 23.379], [9.558, 4.272, 21.799], [5.556, 7.769, 23.376], [7.082, 2.495, 15.495], [0.315, 4.269, 23.38], [8.36, 7.81, 18.101], [0.312, 7.767, 23.382], [4.332, 8.838, 15.433], [1.461, 6.015, 23.802], [8.25, 9.62, 20.077], [1.461, 2.522, 23.795], [1.273, 4.034, 17.157], [7.996, 0.889, 17.971], [6.327, 2.234, 17.392], [2.897, 6.02, 22.271], [8.147, 9.52, 22.28], [4.264, 2.521, 23.74], [9.55, 7.984, 19.673], [6.705, 2.52, 23.8], [3.219, 2.517, 20.214], [0.588, 2.014, 20.062], [8.149, 2.52, 22.278], [7.062, 6.033, 18.094], [2.896, 2.521, 22.266], [5.044, 1.229, 14.041], [5.887, 7.729, 18.049], [9.559, 7.767, 21.798], [0.037, 9.786, 19.035], [1.923, 5.825, 18.401], [6.981, 9.452, 18.259], [4.306, 7.768, 21.788], [10.1, 3.635, 16.855], [6.105, 2.753, 14.086], [2.643, 0.734, 18.318], [2.996, 1.941, 12.191], [9.666, 3.236, 15.264], [3.281, 4.234, 18.42], [4.847, 3.959, 14.21], [2.463, 10.286, 13.932], [3.24, 1.334, 13.79], [0.825, 7.423, 19.13], [7.567, 6.781, 14.917], [8.998, 4.528, 17.953], [9.447, 4.345, 19.825], [9.098, 1.155, 15.671], [2.641, 8.962, 15.113], [7.702, 0.278, 14.044], [4.511, 6.889, 13.151], [0.662, 4.6, 19.531], [5.988, 0.109, 16.791], [7.371, 8.463, 15.361], [5.493, 2.043, 19.249], [6.774, 0.442, 11.61]]}, "structure_after_r2SCAN": {"cell_angstrom": [10.5, 10.5, 29.0], "elements": "O O O O Si Si O Si Si Si Si O O Si O O O O Si O O O Si O O O Si Si O Si Si Si Si O O O O Si O O O Si O Si O O O O Si O O O O O O Si Si O Si O O O O O Si O O O O Si O O Hf O O O O O O O O O O O O O O Hf O Hf O Hf O O Hf O O O O O Hf Hf O Hf O O O O O Hf O Hf Hf Hf O Hf O Hf O Hf O O O O O O Hf Hf Hf O Hf O O O Hf Hf Hf O O O O Hf Hf O Ge Ge O O O O O O Ge O Ge O Ge Ca Ge O Ca O O O O O", "tags": "1110011010111111010010010010010001010111011110111000001101001110101001011121111211222112221122121211212122222221122212121212111222121121211211121111111111111111111111", "positions_angstrom": [[9.254, 4.47, 12.712], [2.396, 7.497, 14.263], [1.048, 5.088, 14.361], [1.158, 9.436, 7.273], [10.282, 9.322, 8.08], [7.538, 7.079, 11.481], [5.353, 9.218, 12.977], [3.871, 9.848, 6.588], [9.943, 5.244, 14.001], [7.702, 5.45, 6.539], [3.75, 0.256, 9.419], [4.363, 6.826, 11.047], [1.022, 5.88, 10.933], [0.08, 6.987, 11.668], [7.138, 6.82, 13.111], [9.038, 6.049, 15.156], [6.388, 6.367, 6.34], [0.693, 0.747, 11.682], [8.786, 3.986, 8.932], [4.925, 8.612, 6.418], [10.248, 4.606, 9.077], [4.45, 1.598, 8.909], [5.206, 7.167, 7.101], [9.147, 9.834, 12.062], [5.641, 7.363, 8.666], [8.546, 9.056, 5.5], [3.742, 3.83, 15.334], [4.771, 2.083, 7.396], [7.656, 3.997, 5.805], [1.149, 4.681, 9.833], [1.164, 9.407, 5.662], [3.706, 4.853, 7.996], [9.131, 0.048, 5.903], [4.827, 4.926, 9.172], [3.899, 6.18, 7.06], [8.255, 3.523, 10.379], [9.299, 10.493, 7.532], [8.337, 3.379, 11.975], [6.857, 8.474, 11.013], [2.638, 2.74, 14.769], [9.624, 7.906, 7.619], [0.055, 9.812, 11.232], [3.255, 5.359, 15.553], [8.127, 0.515, 12.461], [4.588, 9.993, 10.559], [0.422, 7.996, 5.254], [2.31, 0.785, 9.876], [6.766, 5.929, 10.662], [5.341, 6.302, 9.909], [3.931, 3.467, 7.164], [6.352, 2.299, 7.264], [4.395, 0.877, 6.353], [0.125, 0.099, 5.196], [2.744, 9.601, 5.403], [10.251, 6.692, 13.193], [1.804, 1.75, 11.044], [9.46, 7.758, 5.984], [0.818, 8.449, 11.659], [7.792, 2.586, 6.61], [8.871, 6.288, 5.763], [6.821, 3.374, 12.571], [8.928, 1.918, 12.352], [9.082, 7.074, 11.009], [8.246, 1.367, 5.621], [5.848, 9.64, 11.486], [8.867, 2.793, 7.821], [1.349, 3.22, 10.56], [2.251, 5.004, 8.695], [7.91, 5.144, 8.145], [1.884, 6.193, 15.176], [3.472, 9.816, 8.176], [10.368, 9.628, 9.648], [1.592, 2.916, 18.547], [1.506, 9.617, 16.261], [1.247, 9.825, 23.72], [5.504, 6.223, 19.669], [3.008, 7.94, 18.047], [6.559, 6.165, 16.038], [4.5, 3.018, 16.492], [6.489, 6.327, 23.722], [2.803, 9.691, 20.042], [1.218, 6.809, 16.479], [1.561, 8.075, 21.903], [9.304, 9.83, 23.67], [9.301, 6.334, 23.677], [10.125, 2.322, 17.48], [8.32, 3.118, 20.004], [5.342, 1.078, 23.291], [4.092, 4.585, 21.71], [7.934, 6.331, 22.2], [6.174, 4.382, 18.162], [4.313, 7.935, 19.547], [4.091, 1.078, 21.705], [6.817, 4.58, 21.907], [5.93, 9.944, 14.835], [6.816, 1.079, 21.906], [2.934, 6.399, 20.098], [4.047, 6.337, 23.668], [8.375, 6.244, 19.972], [5.306, 9.949, 19.516], [5.346, 4.579, 23.294], [3.924, 0.962, 19.648], [6.816, 8.079, 21.909], [4.594, 4.375, 19.584], [1.565, 1.078, 21.903], [9.344, 1.079, 21.716], [9.303, 2.829, 23.671], [6.49, 9.829, 23.722], [1.562, 4.581, 21.897], [2.679, 9.827, 22.186], [4.048, 9.83, 23.66], [9.295, 1.29, 19.43], [1.666, 9.488, 18.241], [0.099, 1.077, 23.298], [9.343, 4.581, 21.718], [5.341, 8.078, 23.295], [7.062, 2.728, 15.466], [0.1, 4.578, 23.298], [8.186, 8.096, 18.032], [0.097, 8.076, 23.301], [4.292, 8.974, 15.418], [1.246, 6.324, 23.721], [8.069, 9.908, 20.021], [1.246, 2.831, 23.714], [1.112, 4.347, 17.075], [7.822, 1.165, 17.958], [6.229, 2.498, 17.354], [2.682, 6.329, 22.189], [7.932, 9.829, 22.199], [4.049, 2.83, 23.659], [9.373, 8.293, 19.579], [6.49, 2.829, 23.718], [3.014, 2.816, 20.12], [0.406, 2.278, 19.918], [7.934, 2.829, 22.197], [6.884, 6.312, 18.016], [2.681, 2.83, 22.184], [5.033, 1.366, 13.998], [5.717, 8.004, 17.997], [9.344, 8.076, 21.716], [-0.164, 10.085, 18.899], [1.761, 6.126, 18.317], [6.793, 9.728, 18.201], [4.091, 8.077, 21.707], [9.93, 4.0, 16.77], [6.073, 2.882, 14.035], [2.468, 1.037, 18.206], [3.013, 2.019, 12.102], [9.64, 3.675, 15.087], [3.133, 4.538, 18.325], [4.836, 4.111, 14.126], [2.49, 10.42, 13.85], [3.236, 1.475, 13.716], [0.631, 7.728, 18.983], [7.585, 6.95, 14.861], [8.809, 4.844, 17.865], [9.259, 4.648, 19.748], [9.058, 1.492, 15.471], [2.617, 9.107, 15.037], [7.651, 0.445, 14.013], [4.522, 6.926, 13.135], [0.468, 4.89, 19.442], [5.889, 0.328, 16.709], [7.354, 8.633, 15.269], [5.318, 2.313, 19.185], [6.791, 0.477, 11.553]]}, "run_times": ["melt and quench of 2 cells with the learned potential PET-MAD, 64 runs (166 atoms): 2,285 to 4,811 s each on 4 vCPUs (AMD EPYC, Intel Xeon).", "r²SCAN relaxation, 128 runs (166 atoms): 95 to 694 s each on 16 vCPUs (AMD EPYC, Intel Xeon).", "HSE06 single point, 4 runs (166 atoms): 393 to 558 s each on 16 vCPUs (AMD EPYC)."]}